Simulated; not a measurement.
{"formula": "GdPoCl", "space_group": "P4/nmm", "property": "refractive index and optical absorption", "method": {"name": "r²SCAN+rVV10 by independent particles, moved to HSE06's gap, without excitons, local fields, phonons or spin–orbit coupling", "program": "dft", "known_error": "In our test on PbTe, whose gap spin–orbit coupling nearly closes, this method falsely made it a solar cell of 28% efficiency."}, "notes": ["In a magnet one shift for all transitions is crude, and those within an ion's own shell, which colour many such crystals, are missing. With Po, spin–orbit coupling could lower the edge by anything from almost nothing to about 1.2 eV, and no value from this spectrum is corrected for that. If p, d or f levels of Po form a band edge, spin–orbit coupling mixes them, which can brighten a weak or forbidden transition, though not one that parity forbids, and can shrink the spread between polarisations. r²SCAN+rVV10 misplaces the f levels of Gd, so the transitions from or to them are unreliable.", "Spin–orbit coupling, which is left out, may change the gap and this spectrum.", "The onsets share the error of HSE06's gap. We have no test against measurement on compounds of Po or At, and in our tests on 56 of Tl, Pb or Bi, HSE06 without spin–orbit coupling missed the measured gap by 0.5 eV on average, and was usually too wide.", "The remaining notes are on the crystal's structure and ground state.", "Nearly all the compounds of Po from which the hull is built are copies of like elements' compounds, so a missing competing phase is likelier than usual.", "The ground state's two gaps alone don't show whether spin–orbit coupling has inverted the bands.", "Without spin–orbit coupling, the gap in r²SCAN+rVV10 of a compound of Pb, Bi or Po can be far wider than the real one, as it is in PbTe and Bi₂Te₃.", "With spin–orbit coupling a gap in r²SCAN+rVV10 is usually too narrow, unless the bands are inverted, so it needn't be nearer the real one than the gap without.", "r²SCAN+rVV10 can choose the wrong magnetic order, or give one to a crystal that really has none."], "caution": "Some of these results are doubtful; see the notes after them.", "structure": {"origin_choice": 2, "cell": {"a": 4.434, "c": 8.208}, "sites": [["Gd", "2c", 0.25, 0.25, 0.2311], ["Po", "2c", 0.25, 0.25, 0.6337], ["Cl", "2a", 0.75, 0.25, 0]], "relaxed_in": "r²SCAN+rVV10", "starting_structure": "a guess, made by putting other elements into another crystal's structure, with its cell estimated from like compounds, by learned potentials and a fit to DFT's volumes"}, "values": {"refractive_index_at_long_wavelengths": 3.14, "electronic_permittivity": 9.86, "refractive_index_at_589_nm": 3.44, "refractive_index_at_589_nm_by_polarisation": {"across c": 3.53, "along c": 3.26}, "birefringence_at_long_wavelengths": 0.27, "birefringence_at_589_nm": 0.289, "abbe_number": null, "onset_of_direct_absorption_at_1_per_μm_eV": 1.24, "onset_above_band_gap_eV": 0.35, "onset_of_direct_absorption_at_10_per_μm_eV": 1.8, "direct_absorption_at_589_nm_per_μm": 8.5, "efficiency_of_an_ideal_solar_cell_0.5_μm_thick_by_direct_absorption_percent": 22.9}, "ground_state": {"method": "r²SCAN+rVV10", "program": "dft", "energy_above_hull_meV_per_atom": 0, "magnetic_order": "antiferromagnetic"}, "notes_on_the_results": {"notes": ["Spin–orbit coupling takes much of r²SCAN+rVV10's gap, so this spectrum, which lacks it, may be far from the real one.", "Every transition is moved up by 0.19 eV, which makes the least direct gap 0.89 eV, as in HSE06. That is also its band gap.", "The transition across r²SCAN+rVV10's least direct gap is forbidden or nearly so: its Kane energy 2|p|²/m is under 0.01 eV. The first transition at that point whose mean Kane energy is 1 eV or more lies 1.39 eV higher.", "Direct absorption that is under 1 per μm, but can still matter in a thick piece, begins at the least direct gap of 0.89 eV.", "Some polarisation reaches 1 per μm at 1.17 eV, and at 1.38 eV all of them do, a spread of 0.21 eV. By axis, it is first reached at 1.18 eV across c and 1.38 eV along c.", "Up to 8 eV, the mean ε₂, smoothed by 0.1 eV, has peaks of 3.4 at 1.9 eV and 14 at 4.4 eV.", "Light of 589 nm lies above the direct gap, so the index there is the real part of a complex one, which we haven't tested and which can change fast with the wavelength. The mean index rises by 0.5719 from 656 to 486 nm, for an Abbe number of 4.3, which doesn't count, since the crystal absorbs at or near those wavelengths.", "Sunlight (AM1.5G) offers 52.1 mA/cm² above the band gap of 0.89 eV, of which a film 500 nm thick on a mirror, with no reflection at its front, absorbs 41.8. With only the radiative loss of a perfect absorber with that gap, a film's efficiency would be 22.9%.", "The order of its spins splits polarisations that the given structure makes alike, so the spread of the onsets is unsure, and the birefringence may owe something to that order."]}, "run_times": {"this_property": ["HSE06 single point with band energies, 2 runs (12 atoms, 45 k-points, bands at 9 k-points, spin-polarised): 2.9 to 3.9 min each on 16 vCPUs (Intel Xeon).", "PBEsol+U single point, 2 runs (12 atoms, 8 k-points, spin-polarised): 17 to 37 s each on 4 vCPUs (Intel Xeon).", "PBEsol+U search for the lowest filling of the orbitals (12 atoms, 8 k-points, spin-polarised, light settings): 68 s on 4 vCPUs (Intel Xeon).", "r²SCAN+rVV10 single point with independent-particle optics, 2 runs (12 atoms, 108 k-points, spin-polarised): 82 s (1 k-point for the optics, 67 empty bands) and 19 min (107 empty bands, k·p interpolation between the k-points) on 16 vCPUs (Intel Xeon).", "Together these used 7.4 vCPU-hours."]}}